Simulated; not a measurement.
{"formula": "RuSn", "space_group": "Pm-3m", "property": "Bader charges", "method": {"name": "r²SCAN, with Bader's analysis of the density", "program": "our DFT code", "known_error": "In our tests on over 100 crystals, our DFT code's and VASP's mean charges of an element differed by 0.01 e in the median, and by about 0.3 e at most, in perchlorates, where our DFT code's match a calculation with all the electrons."}, "notes": ["A Bader charge is not an oxidation state: in a salt it's usually smaller, and in an alloy it also counts how the atoms share the space.", "Our own script averages the atoms' charges, and gives any maximum of the density on a bond between two like atoms of a non-metal or metalloid to those atoms.", "Electrons between the atoms, as in an electride, count as an atom's unless the density has a maximum there.", "The values leave out spin–orbit coupling."], "structure": {"cell": {"a": 3.208}, "sites": [["Ru", "1a", 0, 0, 0], ["Sn", "1b", 0.5, 0.5, 0.5]], "relaxed_in": "r²SCAN", "starting_structure": "a calculated one from the Open Quantum Materials Database"}, "values": {"mean_charges_e": {"Ru": -0.64, "Sn": 0.64}, "mean_basin_volumes_Å3": {"Ru": 17.5, "Sn": 15.5}}, "ground_state": {"method": "r²SCAN", "program": "our DFT code", "energy_above_hull_meV_per_atom": 63, "magnetic_order": "none"}, "run_times": {"this_property": ["Our DFT code, r²SCAN single point with Bader charges (2 atoms, 6,912 k-points): 6 s on 4 vCPUs (AMD EPYC)."]}}